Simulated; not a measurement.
{"formula": "Na3PaGe2S6", "space_group": "C2/m", "property": "orbital make-up of the electronic states", "method": {"name": "r²SCAN, with Löwdin's projections of the states", "program": "our DFT code", "known_error": "In our tests on 61 crystals, our DFT code and VASP agreed within 0.05 eV on a centre and 1 point on a share nine times in ten, but another choice of orbitals often changes a share by 10 to 60% of itself, and typically moves a centre by 0.1 eV, or by 0.3 for an early metal's d and 0.7 for a metal's p."}, "notes": ["Our DFT code projects the states on free atoms' orbitals, made orthogonal by Löwdin's method, and our own script averages over energy, so counts and shares are approximate.", "A shell's centre is the mean energy of the middle 80% of its filled states, over all its element's atoms, and its marks are the means around their 10% and 90% points. Its count includes its share of the bonds, so a formally empty shell has one too.", "Energies are from the valence-band top, and states are counted down to −12 eV, or −17 for Pa 6d, Ge 4s, Ge 4p and S 3p. A shell may have gaps between its marks, so its centre is a mean and needn't be a level. Weight in a distant band can pull a mark far out, and the centre too.", "In reality the 5f states of Pa are much changed by spin–orbit coupling and by correlation, which are left out, so their figures are only a rough guide.", "The shares of the highest filled and the lowest empty state are means over any states that are degenerate with them. Those within 0.3 eV can differ, since a flatter band nearby can outweigh that state.", "The rest of the states lies in shells that aren't named, such as most elements' outer s, or in no orbital, as between the atoms. Most metals' empty p shells aren't projected on, so their neighbours' counts and shares take in part of that weight.", "The d shell of Pa is wide enough to take in part of the neighbours' states, so its weight in the filled states can be too high.", "The remaining notes are on the crystal's structure and ground state.", "Few compounds of Pa have been made, so a missing competing phase is likelier than usual.", "The gap in r²SCAN is typically 20 to 30% too narrow, by our tests.", "With spin–orbit coupling a gap in r²SCAN is usually too narrow, so it needn't be nearer the real one than the gap without."], "values": {"filled_shells": {"Pa 6d": {"electrons_per_atom": 2.8, "centre_eV": null, "lower_mark_eV": null, "upper_mark_eV": -0.9}, "Pa 5f": {"electrons_per_atom": 1.6, "centre_eV": -1.66, "lower_mark_eV": -3.9, "upper_mark_eV": -0.4}, "Ge 4s": {"electrons_per_atom": 1.9, "centre_eV": -5.92, "lower_mark_eV": -10.0, "upper_mark_eV": -0.4}, "Ge 4p": {"electrons_per_atom": 1.7, "centre_eV": null, "lower_mark_eV": null, "upper_mark_eV": -2.3}, "S 3p": {"electrons_per_atom": 4.7, "centre_eV": -2.41, "lower_mark_eV": -4.4, "upper_mark_eV": -1.1}}, "shares_within_0.3_eV_of_the_valence_band_top_percent": {"S 3p": 55, "Ge 4s": 25, "Pa 5f": 13, "Pa 6d": 3, "Ge 4p": 1, "the rest": 3}, "shares_within_0.3_eV_of_the_conduction_band_bottom_percent": {"Pa 5f": 92, "Ge 4p": 4, "S 3p": 2, "the rest": 2}, "shares_of_the_highest_filled_state_percent": {"S 3p": 58, "Ge 4s": 24, "Pa 5f": 16, "the rest": 2}, "shares_of_the_lowest_empty_state_percent": {"Pa 5f": 94, "Ge 4p": 4, "S 3p": 1, "the rest": 2}}, "structure": {"cell": {"a": 6.861, "b": 11.884, "c": 6.871, "beta": 109.41}, "sites": [["Na", "2a", 0, 0, 0], ["Na", "4g", 0, 0.3274, 0], ["Pa", "2d", 0, 0.5, 0.5], ["Ge", "4h", 0, 0.1645, 0.5], ["S", "4i", 0.2483, 0, 0.7218], ["S", "8j", 0.237, 0.3381, 0.7229]], "relaxed_in": "r²SCAN", "starting_structure": "a calculated one from the Alexandria database"}, "ground_state": {"method": "r²SCAN", "program": "our DFT code", "energy_above_hull_meV_per_atom": 47, "magnetic_order": "none"}, "notes_on_the_results": {"notes": ["Part of Pa 6d lies far down, among the s bands, which pull its lower mark down to −12.5 eV, and can pull its centre too, which comes out at −4.79 eV, so neither is given as a value.", "Part of Ge 4p lies far down, among the s bands, which pull its lower mark down to −12.2 eV, and can pull its centre too, which comes out at −4.43 eV, so neither is given as a value."]}, "run_times": {"this_property": ["Our DFT code, r²SCAN single point with density of states (12 atoms, 100 k-points, 900-point k-mesh for the density of states): 21 s on 16 vCPUs (AMD EPYC)."]}}